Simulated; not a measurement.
{"formula": "YbCd6", "space_group": "I23", "property": "sound speeds, the Debye temperature, and rough estimates of the thermal conductivity", "method": {"name": "Christoffel's equation for sound, starting from the crystal as relaxed in r²SCAN", "program": "dft", "in_general": "The elastic constants, from strained cells in the ground state's own method, give the speeds and the Debye temperature. Cahill's model gives the conductivity of a glass, and Slack's formula a rough one for the crystal, with no scattering calculated and the anharmonicity guessed from Poisson's ratio. In our test on 51 measured crystals, with r²SCAN's elastic constants, Slack's was typically off by a factor of 2.6, either way. The ground state's own program gives the stresses. Our own scripts fit the elastic constants to them, and apply the published formulas.", "caveats": ["In the real crystal, the Cd₄ tetrahedron at the centre of each cluster takes several orientations at random. Here they all have the same idealised one, with corners on the threefold axes."]}, "caution": "Some of these results are doubtful; see the notes after them.", "structure": {"cell": {"a": 15.596}, "sites": [["Yb", "24f", -0.0018, 0.1879, 0.3006], ["Cd", "24f", -0.0003, 0.239, 0.0927], ["Cd", "8c", 0.4342, 0.4342, 0.4342], ["Cd", "24f", 0.2002, 0.1169, 0.3396], ["Cd", "8c", 0.1576, 0.1576, 0.1576], ["Cd", "24f", -0.0013, 0.4039, 0.3446], ["Cd", "12d", 0.4067, 0, 0], ["Cd", "8c", 0.8291, 0.8291, 0.8291], ["Cd", "24f", 0.7993, 0.8838, 0.6552], ["Cd", "12e", 0.1887, 0, 0.5]], "relaxed_in": "r²SCAN", "starting_structure": "one of 1971 from the Crystallography Open Database, in which we moved one misplaced Cd site"}, "values": {"longitudinal_sound_speed_of_a_polycrystal_in_km/s": null, "shear_sound_speed_of_a_polycrystal_in_km/s": null, "Debye_mean_of_the_sound_speeds_in_km/s": null, "highest_sound_speed_in_any_direction_in_km/s": null, "lowest_sound_speed_in_any_direction_in_km/s": null, "acoustic_impedance_of_a_polycrystal_in_MRayl": null, "Debye_temperature_from_the_elastic_constants_in_K": null, "least_lattice_thermal_conductivity_at_300_K_by_Cahill's_model_in_W/(m_K)": null, "lattice_thermal_conductivity_at_300_K_by_Slack's_formula_in_W/(m_K)": null}, "notes_on_the_results": {"notes": ["Sound, from the elastic constants by the DFT code's r²SCAN: there are no speeds to give.", "Stiffness: a strain of about 2% moves atoms by up to 0.76 Å, too far for the stresses to be taken as linear in it, so there are no reliable elastic constants. The crystal is very soft along that motion, or unstable. Atoms of the site Cd2 move furthest, one of them roughly along [110], under the strain ε₃ = −2%, ε₆ = +3%.", "A linear fit to the stresses all the same gives, in GPa, C₁₁ = 98.1, C₁₂ = 36.3, C₄₄ = 18.9 (atoms relaxed under strains of about 2%). Hill's mean of those gives a bulk modulus of 56.9 GPa and a shear modulus of 23.1 GPa. These numbers may be far off, and don't count as results."]}, "run_times": {"this_calculation": ["r²SCAN relaxation in a fixed cell for the elastic constants, 2 runs (84 atoms, 4×4×4 k-mesh): 4.0 h (10 steps) and 4.4 h (12 steps) on 32 vCPUs (AMD EPYC)."]}}